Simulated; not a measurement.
{"reaction": "GeI4 + H2O → GeI3(OH) + HI", "what": "Exchange of I in germanium tetraiodide with H2O, in the gas", "ligands": {"OH": "hydroxo"}, "about": "Each species is calculated as one uncharged molecule in vacuum, in its lowest form found, whatever its form in a real solid, liquid or vapour. Molecules are chosen to fill series, and some have never been made.", "series": ["Exchange of I in MI4 with H2O, in the gas", "Exchange of X in GeX4 with H2O, in the gas", "Exchange of I in GeI4 with a co-reactant, in the gas"], "method": {"program": "The DFT code, in Gaussian basis sets, with all electrons and scalar relativity (X2C).", "structures": "Shapes, conformers and spins were searched with the learned potential OrbMol-v2. The lowest few of each spin were then relaxed in PBE0-D3(BJ), which also gave the harmonic vibrations. That used x2c-TZVPPall on C and H, and the energies' basis on other atoms.", "energies": "Single points on those structures, each with a search for lower electronic states, in x2c-TZVPPall (quadruple zeta from K on) with added diffuse functions, and with no counterpoise correction. Open shells are unrestricted, and so is a singlet where that lowers it. Each species has the spin that is lowest in ωB97M-V, which is the main method. ωB97M(2) is a double hybrid.", "CCSD(T)": "On restricted Hartree–Fock orbitals, in x2c-TZVPPall, plus MP2's change on going to x2c-QZVPPall with added diffuse functions. Hf to Hg instead have cc-pwCVTZ-PP and cc-pwCVQZ-PP, with core potentials. The valence is correlated, with any shells just under it, and the rest is frozen. It isn't extrapolated to a complete basis.", "thermal_terms": "An ideal gas at 1 bar, of rigid rotors with PBE0-D3(BJ)'s unscaled harmonic vibrations. The entropy of modes under about 100 cm⁻¹ is damped by Grimme's formula. Only one conformer counts, so entropies and free energies of floppy molecules are rough. All the methods share these terms, and the spin–orbit shift.", "charges_and_bond_orders": "Intrinsic charges and spin populations come from the DFT code's own form of intrinsic atomic orbitals, and bond orders are Wiberg–Mayer indices in similar orbitals.", "spin_orbit_coupling": "Its shift is that of self-consistent two-component PBE0, in a triple-zeta basis with spin–orbit core potentials on heavy atoms. A light degenerate radical has its first-order lowering instead, and a free F, Cl or Br atom has its hydride's shift plus that lowering (an atom's from the DFT code's built-in PBE atom)."}, "check_against_measurements": "This reaction counts as unchecked, as the check had too few cases like it. On 30 measured exchange enthalpies (nearly all the mean, per ligand, of replacing all of a centre's halides, methyls or hydrides with HF or water), ωB97M-V is off by a mean of 5 kJ/mol (11%), and passes the marks that were set beforehand.", "check_of_the_search": "Of 139 random reactions that were searched again, with 2.5 times the effort and other random starts, 0 of 263 species and 2 of 32 saddles came out over 4 kJ/mol lower. The largest fall in a barrier was 41 kJ/mol (13%). The reaction enthalpies moved by a mean of 0.1 kJ/mol (0.04%). That leaves out 1 whose repeat hadn't ended.", "products_less_reactants": {"enthalpy_at_298_K_kJ_per_mol": {"ωB97M-V": 44.7, "PBE0-D3(BJ)": 55.5, "r²SCAN-D4": 42.3, "ωB97M(2)": 47.0, "CCSD(T)": 47.9}, "agreement": "The 5 values agree on its sign. They span 13 kJ/mol, or 29% of ωB97M-V's.", "its_parts_kJ_per_mol": {"ωB97M-V electronic energy": 52.1, "spin–orbit shift": 3.0, "PBE0-D3(BJ) zero-point energy": -8.9, "heating to 298 K": -1.5}, "PBE0-D3(BJ)_entropy_at_298_K_J_per_mol_K": 27, "ωB97M-V_Gibbs_energy_at_1_bar_kJ_per_mol": {"298 K": 36, "500 K": 30, "700 K": 22}, "D3(BJ)_dispersion's_part_of_PBE0's_value_kJ_per_mol": 6.6}, "barrier": {"path": "One step, in the reactant's spin, in which one molecule of the co-reactant binds to the centre, and passes a hydrogen to the leaving ligand's donor atom. No other mechanism was searched, and one may be faster. Any complex of the two reactants isn't calculated here. Where a Lewis acid meets a base such as NH3 or H2O, the barrier from their complex can be higher by 100 kJ/mol or more.", "search": "It's the lowest found in 16 tries with the learned potential OrbMol-v2, refined in PBE0-D3(BJ). It was followed downhill to both sides in PBE0-D3(BJ) too.", "check_against_measurements": "This kind of step is unchecked, as the check had no such case. A check on 9 measured activation energies (of β-hydride elimination from alkyls of B, Al and Ga, and of the decay of SiH4, Si2H6 and GeH4) missed its marks, as only 5 gave a saddle in PBE0. With ωB97M-V added for such saddles, 9 of the same cases give one, and ωB97M-V is off by a mean of 10 kJ/mol (6.3%), and most on Si2H6, whose saddle lies under its products. Its changes between like molecules are 83% off, and too few are clear for a verdict.", "from_the_separate_reactants_to_the_saddle_without_tunnelling": {"enthalpy_at_298_K_kJ_per_mol": {"ωB97M-V": 98.9, "PBE0-D3(BJ)": 95.9, "r²SCAN-D4": 90.5, "ωB97M(2)": 103.3, "CCSD(T)": 108.3}, "agreement": "The 5 values agree on its sign. They span 18 kJ/mol, or 18% of ωB97M-V's.", "its_parts_kJ_per_mol": {"ωB97M-V electronic energy": 102.3, "spin–orbit shift": 0.0, "PBE0-D3(BJ) zero-point energy": 2.6, "heating to 298 K": -6.0}, "PBE0-D3(BJ)_entropy_at_298_K_J_per_mol_K": -137, "ωB97M-V_Gibbs_energy_at_1_bar_kJ_per_mol": {"298 K": 140, "500 K": 168, "700 K": 197}, "D3(BJ)_dispersion's_part_of_PBE0's_value_kJ_per_mol": -8.9}, "saddle_in_PBE0-D3(BJ)": {"imaginary_wavenumber_cm⁻¹": 100, "breaking": [{"bond": "O–H", "length_Å": 1.058, "order": 0.55}, {"bond": "Ge–I", "length_Å": 3.324, "order": 0.23}], "forming": [{"bond": "I–H", "length_Å": 2.086, "order": 0.33}, {"bond": "Ge–O", "length_Å": 1.93, "order": 0.5}], "moving_hydrogen's_intrinsic_charge_e": 0.32, "centre's_intrinsic_charge_e": 0.59, "atoms_Å": "Ge 0.000 0.000 0.000; I -0.705 -2.360 -0.331; I 1.201 0.598 -2.156; I 1.513 0.642 1.849; I -2.471 0.106 2.221; O -1.347 1.348 -0.303; H -2.053 1.137 0.457; H -1.717 1.352 -1.198"}}, "rates": {"method": "Transition-state theory for this one path, with no tunnelling or recrossing, for a free precursor molecule in 100 Pa of the co-reactant. It's capped where the step or its reverse would outrun the collisions of hard spheres 5 Å across. Where the two bind by over about 90 kJ/mol, most of the precursor can be held as their complex, and reacts more slowly than this. It's the forward rate alone, in the high-pressure limit, so a small molecule at a reactor's pressure can be far slower, and a surface far faster. The rates aren't checked against measurements, and an error of 10 kJ/mol changes one 8-fold at 300 °C. The methods share their entropies, whose error can be tenfold too, and isn't in the spread.", "200 °C": {"log10_of_the_rate_per_s": {"ωB97M-V": -8.2, "PBE0-D3(BJ)": -7.8, "r²SCAN-D4": -7.2, "ωB97M(2)": -8.7, "CCSD(T)": -9.2}, "spread_across_methods_in_powers_of_ten": 2.0, "in_ωB97M-V": {"set_by": "the saddle", "ΔH_kJ_per_mol": 98, "log10_of_the_prefactor_of_exp(−ΔH/RT)_per_s": 2.7}}, "300 °C": {"log10_of_the_rate_per_s": {"ωB97M-V": -6.2, "PBE0-D3(BJ)": -5.9, "r²SCAN-D4": -5.4, "ωB97M(2)": -6.6, "CCSD(T)": -7.1}, "spread_across_methods_in_powers_of_ten": 1.6, "in_ωB97M-V": {"set_by": "the saddle", "ΔH_kJ_per_mol": 99, "log10_of_the_prefactor_of_exp(−ΔH/RT)_per_s": 2.8}}, "400 °C": {"log10_of_the_rate_per_s": {"ωB97M-V": -4.8, "PBE0-D3(BJ)": -4.6, "r²SCAN-D4": -4.2, "ωB97M(2)": -5.2, "CCSD(T)": -5.5}, "spread_across_methods_in_powers_of_ten": 1.4, "in_ωB97M-V": {"set_by": "the saddle", "ΔH_kJ_per_mol": 99, "log10_of_the_prefactor_of_exp(−ΔH/RT)_per_s": 2.9}}}, "species": [{"species": "GeI4", "name": "germanium tetraiodide", "formula": "GeI4", "spin": "singlet", "starts_relaxed": {"by the learned potential": 16, "by DFT, until clearly higher": 3}, "in_PBE0-D3(BJ)": {"bonds_to_the_centre": [{"ligand": "I", "count": 4, "distances_Å": {"Ge–I": 2.504}, "bond_order": 0.94, "relaxed_force_constant_N_per_m": 165, "ligand's_intrinsic_charge_e": -0.09}], "angles_degrees": {"I–Ge–I": [109, 110]}, "centre's_charge_e": {"intrinsic": 0.35, "Bader": 1.04}, "dipole_moment_D": 0.0, "highest_filled_level_eV": -7.8, "orbital_gap_eV": 4.25, "zero_point_energy_kJ_per_mol": 7.8, "entropy_at_298_K_J_per_mol_K": 414, "strongest_harmonic_infrared_bands_[cm⁻¹,km/mol]": [[268, 124]], "atoms_Å": "Ge 0.000 0.000 0.000; I 0.597 -2.428 0.134; I 0.102 0.754 -2.386; I 1.618 1.335 1.367; I -2.318 0.341 0.883"}}, {"species": "H2O", "name": "water", "formula": "H2O", "smiles": "O", "spin": "singlet"}, {"species": "GeI3(OH)", "name": "hydroxytriiodogermane", "formula": "HGeI3O", "spin": "singlet", "starts_relaxed": {"by the learned potential": 24, "by DFT, until clearly higher": 3}, "in_PBE0-D3(BJ)": {"bonds_to_the_centre": [{"ligand": "I", "count": 2, "distances_Å": {"Ge–I": 2.506}, "bond_order": 0.93, "relaxed_force_constant_N_per_m": 165, "ligand's_intrinsic_charge_e": -0.12}, {"ligand": "I", "count": 1, "distances_Å": {"Ge–I": 2.485}, "bond_order": 0.97, "relaxed_force_constant_N_per_m": 179, "ligand's_intrinsic_charge_e": -0.08}, {"ligand": "OH", "count": 1, "distances_Å": {"Ge–O": 1.758}, "bond_order": 0.8, "relaxed_force_constant_N_per_m": 397, "ligand's_intrinsic_charge_e": -0.39}], "angles_degrees": {"I–Ge–I": [109, 112], "I–Ge–O": [105, 110]}, "centre's_charge_e": {"intrinsic": 0.72, "Bader": 1.44}, "dipole_moment_D": 0.93, "highest_filled_level_eV": -7.77, "orbital_gap_eV": 4.75, "zero_point_energy_kJ_per_mol": 41.6, "entropy_at_298_K_J_per_mol_K": 424, "strongest_harmonic_infrared_bands_[cm⁻¹,km/mol]": [[189, 37], [278, 150], [714, 89], [939, 114], [3870, 95]], "atoms_Å": "Ge 0.000 0.000 0.000; I 0.388 -1.717 -1.784; I -0.029 2.302 -0.933; I -2.127 -0.533 1.214; O 1.346 -0.006 1.131; H 1.452 -0.858 1.563"}}, {"species": "HI", "name": "hydrogen iodide", "formula": "HI", "smiles": "I", "spin": "singlet"}], "run_times": ["search over shapes, conformers and spins, with the learned potential OrbMol-v2, 4 runs (2 to 6 atoms): 10 to 29 s each on 4 vCPUs (AMD EPYC, Intel Xeon).", "PBE0-D3(BJ) relaxations and vibrations, in the DFT code, 2 runs (5 to 6 atoms): 442 to 668 s each on 8 vCPUs (AMD EPYC).", "single points in four functionals, with PBE0's charges and bond orders, in the DFT code, 3 runs (5 to 8 atoms): 62 to 309 s each on 8 vCPUs (AMD EPYC).", "PBE0-D3(BJ) relaxations and vibrations, in the DFT code, 2 runs (2 to 3 atoms): 7 to 9 s each on 4 vCPUs (AMD EPYC).", "single points in four functionals, with PBE0's charges and bond orders, in the DFT code, 2 runs (2 to 3 atoms): 8 to 13 s each on 4 vCPUs (AMD EPYC).", "PBE0 single points without and with spin–orbit coupling, in the DFT code, 4 runs (2 to 6 atoms): 3 to 19 s each on 4 vCPUs (AMD EPYC).", "CCSD(T) in a triple-zeta basis, and MP2 in a quadruple-zeta one, in the DFT code, 3 runs (5 to 8 atoms): 86 to 275 s each on 16 vCPUs (AMD EPYC).", "CCSD(T) in a triple-zeta basis, and MP2 in a quadruple-zeta one, in the DFT code, 2 runs (2 to 3 atoms): 3 s each on 4 vCPUs (AMD EPYC).", "search for the saddle point, with the learned potential OrbMol-v2 (8 atoms): 85 s on 4 vCPUs (AMD EPYC).", "PBE0-D3(BJ) saddle search and vibrations, in the DFT code (8 atoms): 1,529 s on 8 vCPUs (AMD EPYC).", "PBE0 single points without and with spin–orbit coupling, in the DFT code (8 atoms): 31 s on 8 vCPUs (AMD EPYC)."]}